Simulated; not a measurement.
{"property": "core-level binding energies and their shifts (XPS)", "surface": "β-Si₃N₄(0001) with 6.0 NH₂ and 6.0 NH per nm²", "species": "What this step leaves on the surface.", "step": "First ligand exchange, on β-Si₃N₄(0001) with 6.0 NH₂ and 6.0 NH per nm²: Zr(NEtMe)₄ binds at N–H and loses NEtMe as HNEtMe", "equation": "N–H* + Zr(NEtMe)₄ → N–Zr(NEtMe)₃* + HNEtMe", "notation": "A star marks what is bound to the surface. NEtMe is ethylmethylamido.", "molecules": ["Zr(NEtMe)₄, tetrakis(ethylmethylamido)zirconium (TEMAZ)", "HNEtMe, ethylmethylamine"], "structure_from": "r²SCAN+rVV10 in our DFT code relaxed it, after a search with a learned potential. Nothing here shows that the step occurs, and the product may have lower forms.", "series": ["Core levels after a step on several surfaces: Zr(NEtMe)₄ binds at X–H and loses NEtMe as HNEtMe, changing the surface", "Core levels after a step on β-Si₃N₄(0001) with 6.0 NH₂ and 6.0 NH per nm²: M(NEtMe)₄ binds at N–H and loses NEtMe as HNEtMe, changing the central atom M", "Core levels after a step on β-Si₃N₄(0001) with 6.0 NH₂ and 6.0 NH per nm²: ZrL₄ binds at N–H and loses L as HL, changing the ligand L"], "slab": "The slab was cut from the bulk crystal, with five atomic planes. Its lowest layers are held at the bulk's places, and their cut bonds are capped with H. Its top was annealed with the learned potential PET-MAD-S 1.6, and r²SCAN+rVV10 then chose among several forms. Here its cell has 45 Si, 72 N, 68 H, Zr and 9 C in all, on 1.50 nm², which makes 0.67 of the added species per nm². The crystal's own narrow channels run straight through the slab, to its held back.", "definition": "A binding energy is the energy that takes one electron out of that atom's core shell, with the other electrons relaxed and the nuclei held, as in the main line of an X-ray photoelectron spectrum (XPS). It counts from the clean face's vacuum level, with the substrate's own lines held where they are on the clean face, as spectra are aligned in practice. A measured spectrum counts from the sample's Fermi level, and so lies several eV lower, so it's the distances between the lines here, the substrate's included, that compare with one. A shift is this line less the other, so that a positive one is a higher binding energy. Its initial-state part is the change in the depth of the shell's Kohn–Sham level without a hole, and its final-state part is the rest, which is negative where the hole is better screened. Satellites, multiplets and vibrations are left out.", "method": "Plane-wave PAW DFT in VASP 6.6.1, in r²SCAN, HSE06 and PBEsol, all on that one structure, with a cutoff of 450 eV, real-space projectors, Gaussian smearing of 0.05 eV, the Γ point, and the Coulomb kernel cut off across the vacuum. The PAW files are Si_GW, N_GW, H, Zr_sv and C. Each energy is the difference of two self-consistent total energies, with and without the hole (ΔSCF). The hole is spherical and has no spin, and the rest of the core is frozen. The runs have no spin. The electron leaves the slab. Our own classical correction turns the thin slab, with a hole in every cell, into a thick solid with one hole. It treats the hole as a charge in a layered dielectric (after Komsa and Pasquarello, Phys. Rev. Lett. 110, 095505, 2013), whose permittivity is the slab's own answer to a field in r²SCAN. With a hole the bands' fillings are held, with few or no empty bands, so VASP's warnings of too few bands and of their order are expected. The energy is minimised until a step gains under 3 meV, or for at most 16 steps (twice, if those still gain over 30), in PBEsol from the ground state's orbitals, and then in each other functional from the last one's. That aims at the state which grows out of the ground state, though where the hole pulls an empty level down, electrons can drift into it. Charges are Bader's, from critic2, and count the hole's own. They're only a rough guide to a shift, since a hole makes its atom's basin swell, and the border between two atoms of one element moves easily. So a species' gain of Bader electrons overstates what the hole draws from the slab, most of all where its atom is bonded to the surface. A bond here is a distance within about 0.4 Å of the sum of two covalent radii.", "scale": "The calculation gives only differences, so each functional is made to match one measured line of each element, which no shift depends on: Zr 3d5/2 at 178.8 eV from the Fermi level in zirconium (as given by the X-Ray Data Booklet), with HSE06 made to match r²SCAN on ZrCl4 gas instead; N 1s at 405.52 eV in NH3 gas (as given by Jana and Herbert, 2023); C 1s at 290.84 eV in CH4 gas (as given by Wang and Chong, 2025); Si 2p3/2 at 107.1 eV in SiH4 gas (our estimate from the 107.3 eV that Ozaki et al., 2016 give for Si 2p, which we take for the doublet's centre). ", "known_errors": "Our lab check was on OH, water and small molecules on oxides, half of them on TiO₂. r²SCAN missed 14 measured shifts between two lines of one element in one sample by 0.30 eV on average, or 11% of their mean size (HSE06 by 0.31 eV and PBEsol by 0.29 eV), and by 1.1 at most, and had the right sign in 14 of the 14 of 0.2 eV or more. It missed 4 distances between lines of unlike elements by 0.34 eV on average, or 0.16% (HSE06 by 0.26 eV and PBEsol by 0.53 eV), and by 0.5 at most. That met our own marks. It had no case like this one, with such a species on this sort of substrate, so these values' errors may be larger. A transition metal's own line in a compound is less sure: r²SCAN missed 6 measured shifts of Ti, Cr, Fe and Co between gases by 0.45 eV on average, or 18% (HSE06 by 0.30 eV). The scale of Zr is set in a metallic crystal, and carries over to other materials less well. On such scales r²SCAN's binding energies of gases were off from measurements by -0.1 to +0.1 eV for Sn, -1.2 to -0.3 eV for Ti, -1.1 to -0.3 eV for Cr, +0.3 to +0.4 eV for Fe and +0.2 to +0.9 eV for Co (at most 0.3%), and no other element was tested. A distance between such a line and another element's has that error too, and shifts between like compounds should be surer. On the molecules by which we chose the PAW files, r²SCAN's shifts differed on average from those of all-electron PySCF, whose whole core relaxes, by 0.05 eV for Zr (2%; 4 molecules; 0.05 eV in the final-state part alone), 0.04 eV for N (1%; 8 molecules; 0.02 eV in the final-state part alone), 0.05 eV for C (1%; 10 molecules; 0.03 eV in the final-state part alone) and 0.18 eV for Si (7%; 6 molecules; 0.11 eV in the final-state part alone). In tests on a few insulators and semiconductors, a line moved by 0.03 eV on average and 0.16 at most with the holes twice as far apart, at the same coverage (21 holes, in PBEsol); by 0.03 eV on average and 0.10 at most with a thicker slab (9 holes, in PBEsol); by 0.01 eV on average and 0.08 at most with a finer k-mesh (15 holes, in PBEsol); by 0.03 eV on average and 0.13 at most with a cutoff of 600 eV and exact projectors (9 holes, in r²SCAN). Between our thin slabs of one compound, the distance of the substrate's own lines from each other varies by up to about 0.4 eV (0.7 in SrTiO₃). No shift of a surface species from a free molecule was checked against measurements, and such a one also has the error of the face's vacuum level. The lines are for this coverage, and include the field of the species in the other cells. In three PBEsol tests outside metals, a quarter of the coverage moved a line by 0.14 to 0.37 eV, or 14 to 27% of the species' change to the vacuum level. A line also depends on its structure: bonds 0.02 Å shorter moved one molecule's Hf 4f by 0.22 eV.", "substrate": {"about": "Its own lines are of a hole on one atom near the clean slab's middle, which is only 4 Å under its outermost atoms, moved by their initial-state shifts to the mean of that element's atoms there.", "binding_energy_eV": {"Si 2p3/2": {"r²SCAN": 104.67, "HSE06": 104.68, "PBEsol": 104.55}, "N 1s": {"r²SCAN": 400.42, "HSE06": 400.44, "PBEsol": 400.55}}, "standard_deviation_of_those_atoms'_levels_in_r²SCAN_eV": {"Si": 0.05, "N": 0.1}, "electronic_permittivity_in_the_slab's_middle_in_r²SCAN": 4.1, "change_of_the_vacuum_level_from_the_clean_face's_in_r²SCAN_eV": 0.52}, "lines": [{"line": "Zr 3d5/2", "atom": "Zr1", "which_is": "Zr in C9H24N3Zr, bonded to 3 N, and to 2 N of the surface", "atoms_like_it_with_itself": 1, "bond_lengths_ang": {"N": [2.08, 2.1, 2.12], "surface N": [2.13, 2.72]}, "height_over_the_clean_face's_outermost_heavy_atom_ang": 1.6, "binding_energy_eV": {"r²SCAN": 184.3, "HSE06": 184.3, "PBEsol": 183.98}, "shifts": [{"from": "free Zr(NEtMe)4's Zr bonded to 4 N", "eV": {"r²SCAN": -0.86, "HSE06": -0.86, "PBEsol": -0.89}, "initial-state_part_in_r²SCAN_eV": -0.03, "final-state_part_in_r²SCAN_eV": -0.83}], "in_r²SCAN": {"bader_charge_without_and_with_the_hole_e": [2.4, 2.31], "species'_gain_of_bader_electrons_with_the_hole": 0.34, "correction_for_the_hole's_images_already_included_eV": 2.43}}, {"line": "N 1s", "atom": "N2", "which_is": "N in C9H24N3Zr, bonded to 2 C and Zr", "atoms_like_it_with_itself": 3, "bond_lengths_ang": {"C": [1.45, 1.46], "Zr": [2.1]}, "height_over_the_clean_face's_outermost_heavy_atom_ang": 2.3, "binding_energy_eV": {"r²SCAN": 401.19, "HSE06": 401.23, "PBEsol": 401.38}, "shifts": [{"from": "the substrate's own line", "eV": {"r²SCAN": 0.77, "HSE06": 0.79, "PBEsol": 0.83}, "initial-state_part_in_r²SCAN_eV": 0.61, "final-state_part_in_r²SCAN_eV": 0.16}, {"from": "free Zr(NEtMe)4's N bonded to 2 C and Zr", "eV": {"r²SCAN": -1.45, "HSE06": -1.44, "PBEsol": -1.45}, "initial-state_part_in_r²SCAN_eV": -0.66, "final-state_part_in_r²SCAN_eV": -0.79}], "in_r²SCAN": {"bader_charge_without_and_with_the_hole_e": [-1.3, -1.21], "species'_gain_of_bader_electrons_with_the_hole": 0.16, "range_of_the_like_atoms'_initial-state_shifts_from_this_one_eV": [-0.21, 0.07], "correction_for_the_hole's_images_already_included_eV": 2.48}}, {"line": "C 1s", "atom": "C3", "which_is": "C in C9H24N3Zr, bonded to 3 H and N", "atoms_like_it_with_itself": 3, "bond_lengths_ang": {"H": [1.09, 1.1, 1.1], "N": [1.46]}, "height_over_the_clean_face's_outermost_heavy_atom_ang": 2.8, "binding_energy_eV": {"r²SCAN": 289.18, "HSE06": 289.18, "PBEsol": 289.16}, "shifts": [{"from": "free Zr(NEtMe)4's C bonded to 3 H and N (the mean of 4 such atoms, at 290.77 eV in r²SCAN, which lie from 290.72 to 290.89)", "eV": {"r²SCAN": -1.59, "HSE06": -1.62, "PBEsol": -1.58}, "initial-state_part_in_r²SCAN_eV": -0.81, "final-state_part_in_r²SCAN_eV": -0.78}], "in_r²SCAN": {"bader_charge_without_and_with_the_hole_e": [0.39, -0.75], "species'_gain_of_bader_electrons_with_the_hole": 0.11, "range_of_the_like_atoms'_initial-state_shifts_from_this_one_eV": [-0.07, 0.31], "correction_for_the_hole's_images_already_included_eV": 2.5}}, {"line": "C 1s", "atom": "C4", "which_is": "C in C9H24N3Zr, bonded to 2 H, N and C", "atoms_like_it_with_itself": 3, "bond_lengths_ang": {"H": [1.1, 1.11], "N": [1.46], "C": [1.52]}, "height_over_the_clean_face's_outermost_heavy_atom_ang": 3.1, "binding_energy_eV": {"r²SCAN": 289.42, "HSE06": 289.45, "PBEsol": 289.44}, "shifts": [{"from": "free Zr(NEtMe)4's C bonded to 2 H, N and C", "eV": {"r²SCAN": -1.35, "HSE06": -1.37, "PBEsol": -1.35}, "initial-state_part_in_r²SCAN_eV": -0.56, "final-state_part_in_r²SCAN_eV": -0.79}], "in_r²SCAN": {"bader_charge_without_and_with_the_hole_e": [0.39, -0.74], "species'_gain_of_bader_electrons_with_the_hole": 0.12, "range_of_the_like_atoms'_initial-state_shifts_from_this_one_eV": [-0.12, 0.09], "correction_for_the_hole's_images_already_included_eV": 2.53}}, {"line": "C 1s", "atom": "C5", "which_is": "C in C9H24N3Zr, bonded to 3 H and C", "atoms_like_it_with_itself": 3, "bond_lengths_ang": {"H": [1.09, 1.09, 1.09], "C": [1.53]}, "height_over_the_clean_face's_outermost_heavy_atom_ang": 4.3, "binding_energy_eV": {"r²SCAN": 288.86, "HSE06": 288.87, "PBEsol": 288.87}, "shifts": [{"from": "free Zr(NEtMe)4's C bonded to 3 H and C", "eV": {"r²SCAN": -1.23, "HSE06": -1.23, "PBEsol": -1.22}, "initial-state_part_in_r²SCAN_eV": -0.49, "final-state_part_in_r²SCAN_eV": -0.74}], "in_r²SCAN": {"bader_charge_without_and_with_the_hole_e": [0.0, -1.07], "species'_gain_of_bader_electrons_with_the_hole": 0.11, "range_of_the_like_atoms'_initial-state_shifts_from_this_one_eV": [-0.25, 0.01], "correction_for_the_hole's_images_already_included_eV": 2.66}}, {"line": "N 1s", "atom": "N6", "which_is": "surface N bonded to 2 H and Si, and to Zr of the species", "atoms_like_it_with_itself": 1, "bond_lengths_ang": {"H": [1.02, 1.02], "Si": [1.76], "species Zr": [2.72]}, "height_over_the_clean_face's_outermost_heavy_atom_ang": 0.2, "binding_energy_eV": {"r²SCAN": 402.5, "HSE06": 402.54, "PBEsol": 402.46}, "shifts": [{"from": "the substrate's own line", "eV": {"r²SCAN": 2.08, "HSE06": 2.1, "PBEsol": 1.91}, "initial-state_part_in_r²SCAN_eV": 1.39, "final-state_part_in_r²SCAN_eV": 0.69}], "in_r²SCAN": {"bader_charge_without_and_with_the_hole_e": [-1.62, -1.44], "correction_for_the_hole's_images_already_included_eV": 2.23}}, {"line": "N 1s", "atom": "N7", "which_is": "surface N bonded to H and Si, and to Zr of the species", "atoms_like_it_with_itself": 1, "bond_lengths_ang": {"H": [1.01], "Si": [1.71], "species Zr": [2.13]}, "hydrogen_bonds": ["accepted from N, 2.25 Å from the H", "donated to N, 2.33 Å from the H"], "height_over_the_clean_face's_outermost_heavy_atom_ang": 0.1, "binding_energy_eV": {"r²SCAN": 400.18, "HSE06": 400.23, "PBEsol": 400.32}, "shifts": [{"from": "the substrate's own line", "eV": {"r²SCAN": -0.24, "HSE06": -0.21, "PBEsol": -0.24}, "initial-state_part_in_r²SCAN_eV": -0.2, "final-state_part_in_r²SCAN_eV": -0.04}], "in_r²SCAN": {"bader_charge_without_and_with_the_hole_e": [-1.81, -1.49], "correction_for_the_hole's_images_already_included_eV": 2.26}}], "agreement_of_the_functionals": {"shifts_whose_sign_they_agree_on": 8, "shifts_whose_sign_they_disagree_on": 0, "their_mean_span": "0.05 eV, or 4% of the shifts' mean size"}, "clean_face's_top_atoms'_binding_energies_in_r²SCAN_eV": ["N bonded to 2 H and Si, 0.0 Å deep: 402.16", "N bonded to H and 2 Si, 1.5 Å deep: 400.95", "N bonded to 3 Si, 1.2 Å deep: 400.59", "N bonded to 3 Si, 2.9 Å deep: 400.64"], "structure": {"about": "In Å, with z along the outward normal. The atoms with lines are numbered, and the rest of the species and the slab's nearest atoms follow.", "cell_ang": [[13.158, 0.0, 0.0], [-6.579, 11.395, 0.0], [0.0, 0.0, 24.0]], "atoms": ["Zr1 0.00 0.00 0.00", "N2 -1.31 -1.48 0.72", "C3 -2.65 -1.10 1.14", "C4 2.70 1.10 1.53", "C5 -0.83 -2.94 2.70", "N6 0.84 -2.13 -1.47", "N7 -0.75 1.26 -1.54", "C -2.88 2.74 1.19", "C -1.35 2.73 1.15", "N -0.78 1.41 1.32", "C -0.68 1.08 2.73", "H -3.29 2.23 0.32", "H -3.25 2.22 2.08", "H -3.27 3.76 1.22", "H -0.97 3.41 1.93", "H -1.02 3.15 0.19", "H -0.36 0.04 2.86", "H 0.05 1.72 3.25", "H -1.63 1.19 3.26", "C 2.25 2.52 1.22", "N 1.92 0.05 0.90", "C 2.54 -1.23 1.20", "H 1.25 2.72 1.62", "H 2.23 2.71 0.14", "H 2.95 3.23 1.66", "H 3.76 1.00 1.22", "H 2.71 0.95 2.62", "H 1.90 -2.07 0.92", "H 2.74 -1.33 2.28", "H 3.51 -1.36 0.69", "C -0.96 -2.81 1.18", "H -0.59 -3.97 2.97", "H -1.75 -2.67 3.21", "H -0.03 -2.30 3.07", "H -1.71 -3.54 0.83", "H -0.01 -3.11 0.73", "H -3.34 -1.96 1.09", "H -3.06 -0.31 0.50", "H -2.69 -0.73 2.17", "H -1.53 1.89 -1.41", "H 1.83 -2.26 -1.27", "H 0.40 -3.03 -1.33", "Si 0.13 1.46 -2.99", "Si 0.54 -1.47 -3.06", "H 2.95 0.80 -0.78", "H -3.85 -2.78 -0.81", "H -3.69 4.67 -0.78", "H -1.52 -0.66 -2.44", "H -2.35 -2.32 -1.35", "H -5.51 2.02 -0.76", "H 1.90 2.80 -2.40", "N 3.39 1.16 -1.62", "N 1.22 0.10 -2.88", "H 0.78 4.33 -1.43", "N -1.15 -1.32 -3.13", "H -3.43 1.91 -2.41", "H 5.41 -1.45 -1.29", "N -3.29 -2.56 -1.62", "H 4.37 1.39 -1.49", "H -2.25 5.14 -1.45", "N 1.16 2.83 -3.09", "N -0.78 1.51 -4.48", "H -1.51 -5.46 -1.45"]}, "run_times": ["the ground state of a slab in VASP, in PBEsol and then r²SCAN and then HSE06, with its answer to a field (195 atoms): 3,436 s on 16 vCPUs (Intel Xeon).", "a core hole of a slab in VASP, in PBEsol and then r²SCAN and then HSE06, 7 runs (195 atoms): 796 to 1,637 s each on 16 vCPUs (AMD EPYC, Intel Xeon)."]}